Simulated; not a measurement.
{"formula": "Zr3Co5B2", "space_group": "P4/mbm", "property": "magnetic ground state among collinear orders", "method": {"name": "r²SCAN", "program": "dft", "known_error": "On metals of V to Ni other than oxides and halides in our tests, it told rightly whether a magnet has a net moment or is an antiferromagnet in 82 of 96, made strong magnets' net moments 14% too large on average, and gave moments to 13 of 22 that have no magnetic order. Its competing phases and elements may have used any of our builds. Put on one zero, their energies agreed within 0.13 meV per atom in nine of ten, but about one magnetic run in fifty ended in another state."}, "notes": ["The moments are spins alone, and a site's is that within a sphere whose radius is about 0.4 of its atom's shortest bond.", "A label such as Zr1 counts that element's sites, in the structure's order.", "The polarisation is averaged over about 0.1 eV.", "Moments that are too large can reverse the polarisation's sign, as they do in iron.", "r²SCAN puts the magnetic metals Cr, Fe and Co too low in energy beside many of their compounds, so one that has been made can seem unstable, most of all where that element is among its competing phases.", "In our tests r²SCAN made most magnetic metals' net moments too large, a few by over half. A weak moment can be several times too large, and even a large one may not be real."], "caution": "Some of these results are doubtful; see the notes after them.", "values": {"magnetic_order": "ferromagnetic", "kind_of_order_is_decided_in_this_method": false, "net_moment_μB_per_formula_unit": 2.68, "magnetisation_T": 0.25, "site_moments_μB": {"Zr1": -0.13, "Zr2": -0.12, "Co1": -0.08, "Co2": 0.99, "B": -0.04}, "spin_polarisation_at_fermi_level_percent": 60, "list_of_orders": [{"order": "parallel spins", "energy_meV_per_magnetic_atom": 0}, {"order": "spins opposed in none of the Co1–Co2 pairs at 2.50 Å, none of the Co2–Co2 pairs at 2.56 Å, all of the Co1–Co1 pairs at 3.06 Å and half of the Co2–Co2 pairs at 3.07 Å", "energy_meV_per_magnetic_atom": 11.3}, {"order": "spins opposed in half of the Co1–Co2 pairs at 2.50 Å, none of the Co2–Co2 pairs at 2.56 Å, none of the Co1–Co1 pairs at 3.06 Å and 1/4 of the Co2–Co2 pairs at 3.07 Å", "energy_meV_per_magnetic_atom": 15.8}]}, "structure": {"cell": {"a": 9.022, "c": 3.068}, "sites": [["Zr", "2a", 0, 0, 0], ["Zr", "4g", 0.1747, 0.6747, 0], ["Co", "2c", 0, 0.5, 0.5], ["Co", "8j", 0.0686, 0.2312, 0.5], ["B", "4g", 0.3827, 0.8827, 0]], "relaxed_in": "r²SCAN", "starting_structure": "a guess, made by putting other elements into another crystal's structure, and relaxing or resizing it with learned potentials"}, "ground_state": {"method": "r²SCAN", "program": "dft", "energy_above_hull_meV_per_atom": 64}, "notes_on_the_results": {"notes": ["By their coarse meshes of k-points, the list's energies can be several meV off.", "The magnetic order is undecided, since the lowest states are too close to rank with confidence. One of them has opposed spins and no net moment, and the values are for another.", "This is the lowest state found from 15 collinear starts. The list's distances and energies, per magnetic atom, are from rougher runs with fewer k-points, on the structure relaxed from parallel spins. With the two compared states relaxed and with the full k-points, the best other state (spins opposed in half of the Co1–Co2 pairs at 2.50 Å, none of Co2–Co2 at 2.56 Å, none of Co1–Co1 at 3.06 Å and 1/4 of Co2–Co2 at 3.07 Å) lies 3.8 meV per magnetic atom higher. The list leaves out further states, from +28 up. The atoms that count as magnetic here are 4/5 of the Co."]}}